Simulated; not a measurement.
{"formula": "TiNb3Mo4", "space_group": "Pmmm", "property": "Bader charges", "method": {"name": "r²SCAN, with Bader's analysis of the density", "program": "our DFT code", "known_error": "In our tests on over 100 crystals, our DFT code's and VASP's mean charges of an element differed by 0.01 e in the median, and by about 0.3 e at most, in perchlorates, where our DFT code's match a calculation with all the electrons."}, "notes": ["Sites are numbered by element in the order of the structure's list, and are given only where an element's atoms differ by 0.05 e or more.", "A Bader charge is not an oxidation state: in a salt it's usually smaller, and in an alloy it also counts how the atoms share the space.", "Our own script averages the atoms' charges, and gives any maximum of the density on a bond between two like atoms of a non-metal or metalloid to those atoms.", "Electrons between the atoms, as in an electride, count as an atom's unless the density has a maximum there."], "values": {"mean_charges_e": {"Ti": 1.15, "Nb": 0.53, "Mo": -0.68}, "charges_of_unlike_sites_e": {"Mo1": -0.81, "Mo2": -0.55, "Mo3": -0.68}, "mean_basin_volumes_Å3": {"Ti": 10.4, "Nb": 15.1, "Mo": 18.9}}, "structure": {"cell": {"a": 3.205, "b": 4.536, "c": 9.036}, "sites": [["Ti", "1a", 0, 0, 0], ["Nb", "1c", 0, 0, 0.5], ["Nb", "2r", 0, 0.5, 0.2458], ["Mo", "1f", 0.5, 0.5, 0], ["Mo", "1h", 0.5, 0.5, 0.5], ["Mo", "2s", 0.5, 0, 0.2495]], "relaxed_in": "r²SCAN", "starting_structure": "a calculated one from the Alexandria database"}, "ground_state": {"method": "r²SCAN", "program": "our DFT code", "energy_above_hull_meV_per_atom": 27, "magnetic_order": "none"}, "run_times": {"this_property": ["Our DFT code, r²SCAN single point with Bader charges (8 atoms, 640 k-points): 33 s on 4 vCPUs (AMD EPYC)."]}}